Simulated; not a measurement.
{"formula": "SrCaIr2Si2", "space_group": "P4mm", "property": "plasma frequency and Fermi velocity", "method": {"name": "r²SCAN", "program": "The DFT code and BoltzTraP2 26.3.1", "known_error": "In our tests on 28 metals, its plasma frequencies missed the measured ones by 13% in the median and were mostly too high, most of all in the magnets Fe and FeSn, at 1.7 and 2.6 times the measured."}, "notes": ["BoltzTraP2 interpolated the bands from 369 irreducible k-points. The sums over the Fermi surface are at 300 K, without spin–orbit coupling. The plasma frequency is Drude's, unscreened. All electrons are taken to have one mean free path λ, which isn't calculated. Correlations that make electrons heavier are left out."], "values": {"plasma_frequency_eV": 3.69, "rms_fermi_velocity_1e5_m_per_s": 4.9, "resistivity_times_mean_free_path_1e-16_ohm_m2": 18.2, "lowest_plasma_frequency_eV": 3.34, "highest_plasma_frequency_eV": 4.31, "resistivity_times_mean_free_path_along_best_axis_1e-16_ohm_m2": 13.7, "resistivity_times_mean_free_path_along_worst_axis_1e-16_ohm_m2": 21.7}, "structure": {"cell": {"a": 4.095, "c": 7.885}, "sites": [["Sr", "1a", 0, 0, 0], ["Ca", "1b", 0.5, 0.5, 0.3656], ["Ir", "2c", 0.5, 0, 0.6637], ["Si", "1a", 0, 0, 0.5027], ["Si", "1b", 0.5, 0.5, 0.822]], "relaxed_in": "r²SCAN", "starting_structure": "a calculated one from the Open Quantum Materials Database"}, "ground_state": {"method": "r²SCAN", "program": "dft", "energy_above_hull_meV_per_atom": 29, "magnetic_order": "none"}, "notes_on_the_results": {"notes": ["The plasma frequency is 3.34 eV in the ab plane and 4.31 along c, with a root mean square of 3.69. On their own k-mesh, these sums have 0.48 states per eV and atom at the Fermi level.", "The resistivity times λ is 21.7 × 10⁻¹⁶ Ω m² in the ab plane and 13.7 along c, with a harmonic mean of 18.2."]}, "run_times": {"this_property": ["r²SCAN single point with band energies, 2 runs (6 atoms, 384 k-points): 14 s (bands at 65 k-points) and 16 s (bands at 160 k-points) on 4 vCPUs (AMD EPYC).", "r²SCAN single point with band energies, 3 runs (6 atoms, 384 k-points): from 7 s (bands at 369 k-points) to 11 s (bands at 320 k-points) on 16 vCPUs (AMD EPYC), summing to 29 s.", "BoltzTraP2, band interpolation and Boltzmann transport, 3 runs (6 atoms, 4 bands): from 4 s (65 irreducible k-points) to 5 s (369 irreducible k-points) on 4 vCPUs (AMD EPYC), summing to 13 s.", "Together these used 11 vCPU-minutes."]}}